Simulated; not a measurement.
{"title": "Diffusion of B through V₂AlC, as an interstitial", "series": ["B in conducting carbides, between the sites", "Light impurities in V₂AlC, between the sites"], "method": "Plane-wave PAW DFT in VASP 6.6.1, in a neutral periodic cell of the ideal crystal, of fixed size, with no spin–orbit coupling. The supercells have no spin, though PBEsol tested the guest's main structures for a moment. The learned potentials PET-OMat-S 1.0 and PET-MAD-S 1.6 proposed structures and shaped the optimiser's steps, and give none of the values. r²SCAN relaxed them with quicker settings: a coarse 2×2×2 k-mesh, a smearing of 0.2 eV, a cutoff of 400 eV, and softer PAW datasets, some with fewer semicore shells. Those also gave the guest's force constants, by central differences with the host held still. Its final energies are single points at 500 eV, with the recommended or harder datasets, on a 5×5×5 mesh in the coarse mesh's density (Harris's energy), extrapolated from a smearing of 0.1 eV to none. For those each structure was given any symmetry that it had within 0.1 Å, and stretched to those datasets' lattice, which was relaxed at 800 eV. r²SCAN+rVV10, PBEsol and RPBE gave single points at those structures on the coarse mesh, stretched to each one's own lattice (for r²SCAN+rVV10 only to first order, by the pressure), and take r²SCAN's correction for the mesh and its force constants. Each relaxed its own gases and elements.", "search": "Between them the potentials found 23 forms and tried 86 paths. r²SCAN's runs on those that could matter numbered 21 for single points, 3 for relaxations and 2 for searches for saddles. Each new saddle that converged was followed down to its ends. Twenty random cases were searched again, harder and from another seed but with the same potentials. They gave no path that was over 0.02 eV (1%) lower. The guest may push out a host atom that stays near, but the crystal has no other defect. In a real film, grain boundaries are often much faster than the lattice.", "definitions": "A migration barrier is the highest saddle of the lowest path found on which the guest can travel without end in those directions, over its lowest form. Directions are on the conventional cell's three axes. The diffusivity is a lone interstitial's, from harmonic transition-state theory for each hop found, summed over the crystal's network of them. It counts only the guest's own vibrations, and leaves out the host's, tunnelling, recrossing, expansion, melting and changes of phase. The theory fails where a barrier is under a few kT, and an error of 0.1 eV is 0.75 decades at 400 °C. The activation energy and D₀ are those of the tangent to ln D against 1/kT. The permeability is the interstitials' steady flux times a film's thickness, with 1 bar of each named gas on one side and no guest on the other. It assumes a dilute solution, surfaces in equilibrium with the gases, and that no compound of the guest forms, so under a reactive gas it's only a coefficient, to be scaled down to the guest's real activity. A relaxation volume is the defect's swelling of the crystal at a fixed shape: the rise in the cell's pressure times its volume, over the bulk modulus for an even scaling of the perfect crystal. A free crystal's can differ much where the crystal is anisotropic or its atoms shift under pressure, and a small one even in sign. The strain energy is roughly what the even swelling would release, and hasn't been taken off.", "known_errors": "The main method was set against measurements of B, C, N or O in compounds: 1 of its activation energies was off by 8% (0.17 eV too high). That had too few cases for a verdict. Any other quantity here is unchecked. In tests, a still finer mesh moved barriers by up to 0.04 eV (3%) in eight cases, harder datasets at 600 eV by up to 0.01 eV (1%) in six, and a self-consistent density by as much in five. The fine mesh's own correction can be 0.2 eV (about 10%), so the path that the coarse one chose may not be quite the lowest. The cell's size wasn't tested. Relaxation volumes come from the coarse mesh, and were up to 12% off for five interstitials, and probably about 20% for copper's vacancy, though one doubtful test gave 50%. A hop that seemed to lie well under the highest had only one single point, which can miss its top.", "host": {"name": "V₂AlC", "structure": "layered MAX phase", "space_group": "P6_3/mmc (194)", "r²SCAN lattice constants, Å": [2.886, 2.886, 13.117], "r²SCAN bulk modulus, under a uniform stretch with no relaxation, GPa": 218, "supercell": "128 sites, about 12 Å or more from their images", "formation energy, eV per atom": {"r²SCAN": -0.61, "r²SCAN+rVV10": -0.61, "PBEsol": -0.58, "RPBE": -0.55}, "r²SCAN mean Bader charges, e": {"V": 1.0, "Al": -0.28, "C": -1.73}}, "traps": "In r²SCAN, the Al vacancy binds this guest by 2.61 eV. In r²SCAN, the C vacancy binds this guest by 3.72 eV. In r²SCAN, the V vacancy binds this guest by 1.84 eV. With vacancies in equilibrium, r²SCAN has at most about 10^-7 of the guests as interstitials at 400 °C. So a measured diffusivity would be that much lower, unless the guest moves faster with vacancies, which wasn't calculated. Such traps lower the effective diffusivity, but not the steady permeation by interstitials.", "values": {"migration barrier within the (0 0 1) plane, eV": {"static": {"r²SCAN": 0.79, "r²SCAN+rVV10": 0.81, "PBEsol": 0.79, "RPBE": 0.7}, "with zero-point energies": {"r²SCAN": 0.78, "r²SCAN+rVV10": 0.8, "PBEsol": 0.77, "RPBE": 0.68}}, "migration barrier in all three dimensions, eV": {"static": {"r²SCAN": 2.74, "r²SCAN+rVV10": 2.81, "PBEsol": 2.68, "RPBE": 2.5}, "with zero-point energies": {"r²SCAN": 2.78, "r²SCAN+rVV10": 2.85, "PBEsol": 2.73, "RPBE": 2.54}}, "agreement": "r²SCAN, r²SCAN+rVV10, PBEsol and RPBE put the lowest static barrier from 0.70 to 0.81 eV, a spread of 14% of r²SCAN's value.", "diffusivity in the fastest direction": {"direction, in r²SCAN at 400 °C": "within the (0 0 1) plane", "log₁₀ D, with D in m²/s": {"100 °C": {"r²SCAN": -17.5, "r²SCAN+rVV10": -17.8, "PBEsol": -17.4, "RPBE": -16.2}, "400 °C": {"r²SCAN": -12.7, "r²SCAN+rVV10": -12.9, "PBEsol": -12.7, "RPBE": -12.0}, "800 °C": {"r²SCAN": -10.5, "r²SCAN+rVV10": -10.6, "PBEsol": -10.5, "RPBE": -10.1}}, "activation energy at 400 °C, eV": {"r²SCAN": 0.79, "r²SCAN+rVV10": 0.81, "PBEsol": 0.79, "RPBE": 0.7}, "log₁₀ D₀ at 400 °C, with D₀ in m²/s": {"r²SCAN": -6.8, "r²SCAN+rVV10": -6.8, "PBEsol": -6.8, "RPBE": -6.8}}, "diffusivity in the slowest direction": {"direction, in r²SCAN at 400 °C": "along [0 0 1]", "log₁₀ D, with D in m²/s": {"100 °C": {"r²SCAN": -43.2, "r²SCAN+rVV10": -44.2, "PBEsol": -42.5, "RPBE": -40.0}, "400 °C": {"r²SCAN": -26.5, "r²SCAN+rVV10": -27.0, "PBEsol": -26.1, "RPBE": -24.7}, "800 °C": {"r²SCAN": -18.8, "r²SCAN+rVV10": -19.1, "PBEsol": -18.5, "RPBE": -17.7}}, "activation energy at 400 °C, eV": {"r²SCAN": 2.77, "r²SCAN+rVV10": 2.84, "PBEsol": 2.71, "RPBE": 2.53}, "log₁₀ D₀ at 400 °C, with D₀ in m²/s": {"r²SCAN": -5.8, "r²SCAN+rVV10": -5.8, "PBEsol": -5.8, "RPBE": -5.8}}, "log₁₀ of the permeability in the fastest direction, in atoms m⁻¹ s⁻¹": {"under B₂H₆ and H₂": {"100 °C": {"r²SCAN": -6.9, "r²SCAN+rVV10": -5.6, "PBEsol": -5.7, "RPBE": -5.3}, "400 °C": {"r²SCAN": 8.4, "r²SCAN+rVV10": 9.1, "PBEsol": 9.0, "RPBE": 9.2}, "800 °C": {"r²SCAN": 15.6, "r²SCAN+rVV10": 16.0, "PBEsol": 16.0, "RPBE": 16.1}}}}, "the lowest form, in r²SCAN": {"form": "The guest lies 1.69 Å from the nearest site, which is one of Al.", "guest's nearest atoms' distances, Å": {"Al": [2.05, 2.05, 2.05], "V": [2.41, 2.41, 2.41]}, "guest's Bader charge, e": -2.64, "guest's Bader volume, Å³": 17.7, "quanta of the guest's vibrations, meV": [23, 77, 77], "relaxation volume, Å³": 2.8, "strain energy of the fixed cell, eV": 0.0, "atoms around the guest (x y z from it, Å)": "Al 0.00 2.03 0.29; Al -1.76 -1.02 0.29; Al 1.76 -1.02 0.29; V -1.41 0.81 -1.77; V 1.41 0.81 -1.77; V 0.00 -1.63 -1.77; V -1.42 0.82 2.34; V 1.42 0.82 2.34; V 0.00 -1.64 2.34; C 0.00 0.00 -2.98; Al 2.97 1.72 0.28; Al -2.97 1.72 0.28; Al 0.00 -3.43 0.28"}, "the highest saddle for travel within the (0 0 1) plane, in r²SCAN": {"on a hop in which": "the guest moves 1.66 Å", "form": "The guest lies 1.44 Å from the nearest site, which is one of Al.", "guest's nearest atoms' distances, Å": {"Al": [1.99, 1.99, 2.42, 2.57], "V": [2.2, 2.2]}, "guest's Bader charge, e": -2.33, "guest's Bader volume, Å³": 17.1, "quanta of the guest's vibrations across the path, meV": [42, 104], "relaxation volume, Å³": 5.2, "strain energy of the fixed cell, eV": 0.01, "atoms around the guest (x y z from it, Å)": "Al 1.99 -0.10 0.00; Al -1.99 -0.10 0.00; V 0.00 0.76 -2.06; V 0.00 0.76 2.06; Al 0.00 2.42 0.00; Al 0.00 -2.57 0.00; V 1.46 -1.69 -2.12; V -1.46 -1.69 -2.12; V 1.46 -1.69 2.12; V -1.46 -1.69 2.12; C 0.00 -0.86 -3.25; C 0.00 -0.86 3.25"}, "the highest saddle for travel in all three dimensions, in r²SCAN": {"on a hop in which": "the guest moves 1.81 Å", "form": "The guest lies 1.4 Å from the nearest site, which is one of V.", "guest's nearest atoms' distances, Å": {"C": [1.49, 1.49], "V": [1.86, 1.86]}, "guest's Bader charge, e": 0.82, "guest's Bader volume, Å³": 4.4, "quanta of the guest's vibrations across the path, meV": [119, 141], "relaxation volume, Å³": 9.5, "strain energy of the fixed cell, eV": 0.04, "atoms around the guest (x y z from it, Å)": "C 0.75 -1.29 0.00; C -0.75 1.29 0.00; V 0.97 0.56 -1.48; V -0.97 -0.56 1.48; V -2.14 0.39 -1.09; V -0.73 -2.05 -1.09; V 2.14 -0.39 1.09; V 0.73 2.05 1.09; C -2.22 -1.28 0.06; C 2.22 1.28 -0.06; V -0.72 2.95 -1.16; V 2.20 -2.10 -1.16; V -2.20 2.10 1.16; V 0.72 -2.95 1.16; Al -0.72 -0.42 -3.31; Al 0.72 0.42 3.31"}, "path": {"about": "These hops can be repeated without end, with any steps between forms that differ by under 0.35 Å, which are taken to have no barrier and aren't listed. Energies here are r²SCAN's with the quicker settings, which can be 0.1 eV or more off, over form A, which is the lowest. A form with no energy wasn't fully relaxed in DFT, and its shape may be a learned potential's.", "forms": {"A": {"energy, eV": 0.0, "form": "The guest lies 1.69 Å from the nearest site, which is one of Al.", "guest's nearest atoms' distances, Å": {"Al": [2.05, 2.05, 2.05], "V": [2.41, 2.41, 2.41]}}, "B": {"energy, eV": 0.0, "form": "The guest lies 1.67 Å from the nearest site, which is one of Al.", "guest's nearest atoms' distances, Å": {"Al": [2.05, 2.05, 2.05], "V": [2.61, 2.61, 2.61, 2.61, 2.61, 2.61]}}, "C": {"energy, eV": null, "form": "The guest lies 1.66 Å from the nearest site, which is one of Al.", "guest's nearest atoms' distances, Å": {"Al": [2.04, 2.04, 2.04], "V": [2.05, 2.05]}}}, "hops": [{"from": "B", "to": "C", "in which": "the guest moves 1.66 Å", "top, eV": 0.8}, {"from": "C", "to": "B", "in which": "the guest moves 1.66 Å", "top, eV": 0.8}]}, "run_times": ["a perfect crystal, relaxed in r²SCAN in VASP, 6 runs (1 to 12 atoms): 50 to 618 s each on 32 vCPUs (AMD EPYC, Intel Xeon).", "a perfect crystal, relaxed in PBEsol in VASP, 5 runs (1 to 12 atoms): 27 to 374 s each on 32 vCPUs (AMD EPYC, Intel Xeon).", "a perfect crystal, relaxed in RPBE in VASP, 5 runs (1 to 12 atoms): 27 to 439 s each on 32 vCPUs (AMD EPYC, Intel Xeon).", "a perfect crystal, relaxed in r²SCAN+rVV10 in VASP, 5 runs (1 to 12 atoms): 52 to 919 s each on 32 vCPUs (AMD EPYC, Intel Xeon).", "a reference gas, relaxed in r²SCAN in VASP, with its vibrations, 2 runs (2 to 8 atoms): 197 to 926 s each on 16 vCPUs (AMD EPYC).", "a reference gas, relaxed in PBEsol in VASP, with its vibrations, 2 runs (2 to 8 atoms): 195 to 347 s each on 16 vCPUs (AMD EPYC).", "a reference gas, relaxed in RPBE in VASP, with its vibrations, 2 runs (2 to 8 atoms): 90 to 338 s each on 16 vCPUs (AMD EPYC).", "a reference gas, relaxed in r²SCAN+rVV10 in VASP, with its vibrations, 2 runs (2 to 8 atoms): 550 to 2,376 s each on 16 vCPUs (AMD EPYC).", "single points in r²SCAN and r²SCAN+rVV10 in VASP, with Bader charges by critic2, and r²SCAN's levels on the fine mesh, 4 runs (128 to 129 atoms): 2,729 to 8,439 s each on 32 vCPUs (AMD EPYC).", "a PBEsol single point in VASP, on the coarse mesh, 4 runs (128 to 129 atoms): 899 to 1,666 s each on 16 vCPUs (AMD EPYC, Intel Xeon).", "a RPBE single point in VASP, on the coarse mesh, 4 runs (128 to 129 atoms): 1,321 to 2,997 s each on 16 vCPUs (AMD EPYC).", "a search for forms and paths with the learned potential PET-OMat-S 1.0, which only proposes structures (129 atoms): 919 s on 8 vCPUs (AMD EPYC).", "a search for forms and paths with the learned potential PET-MAD-S 1.6, which only proposes structures (129 atoms): 1,663 s on 8 vCPUs (Intel Xeon).", "the choice of the next runs, with any further paths from the learned potential PET-OMat-S 1.0, 4 runs: 2 to 3 s each on 4 vCPUs (AMD EPYC).", "a r²SCAN single point in VASP, to screen a proposed structure, 21 runs (129 atoms): 727 to 2,526 s each on 16 vCPUs (AMD EPYC, Intel Xeon).", "a r²SCAN relaxation in VASP, with the guest's force constants, 3 runs (129 atoms): 2,742 to 6,438 s each on 32 vCPUs (AMD EPYC, Intel Xeon).", "a r²SCAN search for a saddle in VASP, with the guest's force constants and a descent to its ends, 2 runs (129 atoms): 5,316 to 6,873 s each on 32 vCPUs (AMD EPYC).", "PBEsol single points in VASP, with and without spin, 2 runs (129 atoms): 2,219 to 2,887 s each on 16 vCPUs (AMD EPYC, Intel Xeon)."]}